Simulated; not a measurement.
{"material": "A free film of polar orthorhombic (Pmn2₁) HfO2 with (100) faces, 3 layers of cations thick, at its crystal's own lattice, bare", "series": ["A free film of polar orthorhombic (Pmn2₁) HfO2 with (100) faces, at its crystal's own lattice, bare. What changes is the thickness.", "A free film of HfO2 with faces that come from the fluorite cube's {110}, 3 layers of cations thick, at its crystal's own lattice, bare. What changes is the phase and its face."], "method": "Plane-wave PAW DFT in VASP 6.6.1, with static nuclei and a 600 eV cutoff, on a neutral periodic film of Hf6O12 with 14 Å of vacuum and a dipole correction. It was cut from the crystal's r²SCAN+rVV10 structure (indexed on a cell of 3.406, 5.131 and 3.787 Å at 90.0°, 90.0° and 90.0°), with a face of 5.131 × 7.575 Å at 90.0°. Energies are on a 2×1 k-mesh that is shifted off Γ. Levels are on a 2×2 one with Γ, which can miss a band's edge, and so are HSE06's energies, as differences from r²SCAN+rVV10's. One-shot HSE06 is HSE06's energy and levels on r²SCAN+rVV10's orbitals, without self-consistency. There is no vibrational energy, substrate or electrode. The learned potential PET-MAD, with an electrostatic term of ours, relaxed 599 arrangements of a face on 2 cuts of the crystal, with the inside held, and then 30 whole films. With its steps, r²SCAN+rVV10 relaxed 4 structures, and this is the lowest that keeps the phase. The others ended -0.12, -1.63 and -1.94 eV from it. No larger cell was searched, and no other phase unless the film fell into it. Every atom was free, with no symmetry. The other functionals' values are single points on that structure and on its crystal's. By our own marks, a film keeps its phase if at most a twentieth of its middle layers' bonds break, as few are new, and as vectors they lie within 0.35 Å of the crystal's on average. A bond that moves by over 1.2 Å counts as broken.", "known_errors": ["r²SCAN+rVV10's bare surface energies, as means over Wulff shapes, against 17 measured on oxides, nearly all by calorimetry on powders: 28% off on average (our mark is 25%), and 7 are too large in size; the changes between them are 79% off (mark 50%), and 37 of 49 go the right way. This missed our marks. The measurements disagree too: monoclinic ZrO2 has 3.45 J/m² by its heat of solution (Radha et al., 2009), and 1.93 by that of adsorbing water (Drazin and Castro, 2015).", "r²SCAN+rVV10's shifts of the outer atoms, against 18 from diffraction on TiO2, Al2O3, MgO and ZnO: 64% off on average (our mark is 40%), and 12 are too large in size; 16 of 18 have the right sign. This missed our marks.", "The crystals' ionisation energies in HSE06, one-shot or self-consistent, against 9 from photoemission on oxides and GaN: 7% off on average (our mark is 10%), and 3 are too large in size; the changes between them are 71% off (mark 50%), and 24 of 27 go the right way. This missed our marks.", "A search with twice the effort, from another seed, found a lower form, by over 0.02 J/m², in 0 of 40 bare films that keep their phase. The largest gain was 0.00 J/m², or 0% of their mean surface energy.", "The records give the forms so found, but a film with no such start may have missed as much.", "In PBEsol, Quantum ESPRESSO's energies for each area differ from VASP's by 1.1% on average, in 82 of our bare films.", "On average over the 348 of our bare HfO2 films that had both, one-shot HSE06 differs from self-consistent HSE06 by 0.3% in the energy for each area, +0.05 eV (+0.6%) in the ionisation energy and +0.13 eV (+2.5%) in the gap.", "Another code, our DFT code, with its own PAW files, puts the polar, antipolar and tetragonal crystals' r²SCAN+rVV10 energies over the monoclinic's within 2.1 meV per cation of VASP's, and within 3.5%."], "doubts": ["Some of these results are doubtful; see the notes after them."], "thickness_at_the_crystal's_density_nm": 0.51, "r²SCAN+rVV10_phase": "Of the 14 bonds that its middle has as cut, it has broken 0, and it has made 0 new. As vectors they lie 0.21 Å from the crystal's. The coordination there is 5.4. So it keeps its phase. It is only metastable, as another film that was found lies 1.94 eV a cell (323 meV per cation) lower in r²SCAN+rVV10, at the same lattice. Of the 11 bonds that that one's middle has as cut, it has broken 0, and it has made 1 new. As vectors they lie 0.69 Å from the crystal's. The coordination there is 4.2. So it has left its phase, as it was cut.", "energies": {"about": "The film's energy over that of its crystal, for the area of its two faces, so it's their mean.", "surface_energy_J_per_m2": {"r²SCAN+rVV10": 2.365, "r²SCAN": 2.131, "PBEsol": 2.018, "LDA": 2.26, "one-shot HSE06": 1.999, "HSE06": 1.994, "spread_as_percent_of_the_main_value": 16}, "the_compound's_usual_phase": "monoclinic (P2₁/c)", "the_film's_energy_over_that_phase's_crystal_meV_per_cation": {"r²SCAN+rVV10": 2022.3, "r²SCAN": 1848.5, "PBEsol": 1747.2, "LDA": 1928.7, "one-shot HSE06": 1752.5, "HSE06": 1747.9}, "its_own_crystal's_part_of_that_meV_per_cation": {"r²SCAN+rVV10": 109.9, "r²SCAN": 125.0, "PBEsol": 115.1, "LDA": 101.0, "one-shot HSE06": 136.2, "HSE06": 135.6}}, "r²SCAN+rVV10_stress": {"about": "The film's stress beyond its crystal's, as the mean of its two faces. It's positive where a face would shrink, and x is along the cell's first axis.", "surface_stress_N_per_m": {"xx": 0.53, "yy": 3.96, "xy": -1.58}}, "r²SCAN+rVV10_polarisation": {"cations'_mean_shift_against_the_anions_along_x_y_and_the_normal_A": {"in_the_crystal": [0.0, 0.314, 0.0], "in_the_film's_middle": [0.102, 0.362, 0.0]}, "about_that_shift": "The film's is the crystal's, plus the mean change in each middle cation's offset from the centre of the 8 anions that are its nearest in the unstrained crystal. ", "that_shift_in_the_middle_along_the_crystal's_as_percent_of_it": 115}, "levels_eV": {"the_top's_vacuum_over_the_bottom's": {"r²SCAN+rVV10": 0.0, "r²SCAN": 0.0, "PBEsol": 0.0, "LDA": 0.0, "HSE06": 0.0}, "about_the_edges": "Against the vacuum beside each face. The film's own edges are its last filled and first empty levels, wherever in the film they lie. The crystal's edges are those of the bulk, placed by the mean potential at the middle layers' cations, so they leave out surface states and confinement.", "the_film's_own_edges": {"r²SCAN+rVV10": {"top": {"ionisation_energy": 5.2, "electron_affinity": 2.22}, "bottom": {"ionisation_energy": 5.2, "electron_affinity": 2.22}, "gap": 2.98}, "one-shot HSE06": {"top": {"ionisation_energy": 5.96, "electron_affinity": 1.93}, "bottom": {"ionisation_energy": 5.96, "electron_affinity": 1.93}, "gap": 4.03}, "HSE06": {"top": {"ionisation_energy": 5.86, "electron_affinity": 1.96}, "bottom": {"ionisation_energy": 5.86, "electron_affinity": 1.96}, "gap": 3.9}}, "the_crystal's_edges": {"r²SCAN+rVV10": {"top": {"ionisation_energy": 5.99, "electron_affinity": 1.71}, "bottom": {"ionisation_energy": 5.99, "electron_affinity": 1.72}, "gap": 4.27}, "one-shot HSE06": {"top": {"ionisation_energy": 6.74, "electron_affinity": 1.24}, "bottom": {"ionisation_energy": 6.74, "electron_affinity": 1.24}, "gap": 5.51}, "HSE06": {"top": {"ionisation_energy": 6.67, "electron_affinity": 1.24}, "bottom": {"ionisation_energy": 6.67, "electron_affinity": 1.24}, "gap": 5.43}}}, "r²SCAN+rVV10_structure": {"about": "Coordinations are Hoppe's effective ones, with their weighted bond lengths. An anion's charge is Bader's, with its hydrogens'. A face's anions are those down to 1.2 Å under its outer layer of cations.", "space_group_within_0.05_A": "Pm", "its_cut_leaves_two_like_faces": true, "the_crystal": {"coordination": 6.7, "bond_A": 2.128, "bader_charge_e": 2.66, "anions": ["4 O on 3 cations at 2.09 Å, -1.31 e", "4 O on 4 cations at 2.19 Å, -1.34 e"]}, "layers_of_cations_from_the_top": {"coordination": [4.9, 5.4, 4.9], "bond_A": [2.048, 2.106, 2.048], "bader_charge_e": [2.57, 2.64, 2.57]}, "spacings_between_them_A": [1.585, 1.585], "their_changes_from_the_crystal's_percent": [-6.9, -6.9], "each_face's_anions_and_any_foreign_ones_inside": {"top": ["2 O on 2 cations at 2.01 Å, -1.26 e", "2 O on 3 cations at 2.22 Å, -1.33 e"], "bottom": ["2 O on 2 cations at 2.01 Å, -1.26 e", "2 O on 3 cations at 2.22 Å, -1.33 e"]}, "cell_A": [[5.131, 0.0, 0.0], [0.0, 7.575, 0.0], [0.0, 0.0, 17.7]], "fractional_positions": {"O": "0.4287 0.2774 0.6055; 0.4300 0.7774 0.6046; 0.9302 0.1511 0.5905; 0.9310 0.6506 0.5903; 0.0877 0.9144 0.5001; 0.5372 0.0268 0.5001; 0.5389 0.5253 0.5000; 0.0897 0.4134 0.5000; 0.9311 0.6507 0.4098; 0.9300 0.1510 0.4097; 0.4301 0.7775 0.3956; 0.4284 0.2773 0.3945", "Hf": "0.2712 0.0278 0.5896; 0.2718 0.5275 0.5896; 0.7543 0.2648 0.5001; 0.7533 0.7649 0.5000; 0.2719 0.5275 0.4105; 0.2711 0.0279 0.4105"}}, "notes_on_the_results": {"doubts": ["Any faces with which it leaves its phase are passed over, so its faces needn't be those that it has at other thicknesses.", "No barrier towards the lower film was calculated, so this one may only rest on a shoulder on the way there."]}, "run_times": ["a crystal's r²SCAN+rVV10 relaxation in VASP, with steps from PET-MAD, 6 runs (12 atoms): 264 to 519 s each on 8 vCPUs (AMD EPYC).", "a search of the faces with the learned potential PET-MAD, 3 runs (18 atoms): 87 to 203 s each on 16 vCPUs (AMD EPYC, Intel Xeon).", "a film's r²SCAN+rVV10 relaxation in VASP, with steps from PET-MAD, 4 runs (18 atoms): 159 to 261 s each on 8 vCPUs (AMD EPYC, Intel Xeon).", "relaxations with the learned potential PET-MAD (18 atoms): 41 s on 8 vCPUs (AMD EPYC).", "a film's single points in VASP, in r²SCAN+rVV10, r²SCAN, PBEsol and the LDA, with Bader's charges by critic2 (18 atoms): 307 s on 8 vCPUs (AMD EPYC).", "a film's one-shot HSE06 single point in VASP, after one in r²SCAN+rVV10 (18 atoms): 100 s on 16 vCPUs (Intel Xeon).", "a film's HSE06 single point in VASP, after one in r²SCAN+rVV10 (18 atoms): 802 s on 16 vCPUs (AMD EPYC).", "a crystal's single points in VASP, in r²SCAN+rVV10, r²SCAN, PBEsol and the LDA, with Bader's charges by critic2, 2 runs (12 atoms): 190 to 302 s each on 8 vCPUs (AMD EPYC).", "a crystal's one-shot HSE06 single point in VASP, after one in r²SCAN+rVV10, 3 runs (12 atoms): 135 to 163 s each on 8 vCPUs (AMD EPYC).", "a crystal's HSE06 single point in VASP, after one in r²SCAN+rVV10, 3 runs (12 atoms): 583 to 1,035 s each on 32 vCPUs (AMD EPYC).", "a crystal's r²SCAN+rVV10 relaxation in VASP, with steps from PET-MAD, 3 runs (12 to 24 atoms): 415 to 482 s each on 16 vCPUs (AMD EPYC).", "a crystal's single points in VASP, in r²SCAN+rVV10, r²SCAN, PBEsol and the LDA, with Bader's charges by critic2 (12 atoms): 176 s on 16 vCPUs (AMD EPYC)."]}